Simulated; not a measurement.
{"formula": "SnGeO3", "space_group": "P2_1/c", "property": "Seebeck coefficient against doping and temperature", "of": {"carriers": "electrons"}, "method": {"name": "Boltzmann equation at a constant relaxation time, on r²SCAN's bands with spin–orbit coupling and without rVV10", "program": "The DFT code and BoltzTraP2 26.3.1", "known_error": "In our only tests with gaps over 1 eV in r²SCAN, on three oxides and TiCoSb, whose gaps reach 2.2 eV, it fell short of all 14 measured coefficients, typically by a third. Our checks add no k-points between the lines that a note describes, so a value can occasionally be off by several times what they show, above all where many bands cross near an edge, as in a supercell."}, "notes": ["Each mass is that of one parabolic band with as many electrons and the same conductivity or Seebeck coefficient.", "The values without an axis are for grains of all orientations side by side. In so low a symmetry the axes are the conductivity's principal ones, which are found anew at each doping and temperature.", "While one sign of carrier conducts, the coefficient depends on how the relaxation time changes with energy, and not on its length. The second set of values has scattering in proportion to the density of states, which in doped crystals missed measurements by more, nearly always falling short, and sometimes had the wrong sign.", "The highest power factor is sought among the dopings of 10¹⁷ to 10²¹ per cm³ that give the coefficient the carriers' own sign, and leave the Fermi level within 0.5 eV of the gap.", "Doping only moves the Fermi level in the static crystal's bands, which is crude at 10²¹ per cm³. Phonon drag and polarons are left out, and whether the crystal can be so doped or so heated isn't calculated.", "The remaining notes are on the crystal's structure and ground state.", "The gap in r²SCAN+rVV10 is typically 20 to 30% too narrow, by our tests."], "caution": "The crystal's structure or ground state is in some doubt; see the notes after the results.", "values": {"net_doping_per_cm3": [1e+18, 1e+19, 1e+20, 1e+21], "seebeck_coefficient_microvolt_per_K": {"300 K": [-431, -238, -84, -27], "600 K": [-523, -327, -148, -51], "900 K": [-580, -382, -196, -72]}, "seebeck_coefficient_with_scattering_by_density_of_states_microvolt_per_K": {"300 K": [-384, -195, -54, 0], "600 K": [-472, -276, -103, -11], "900 K": [-522, -325, -140, -24]}, "seebeck_coefficient_by_axis_microvolt_per_K": {"best conducting": {"300 K": [-432, -239, -85, -30], "600 K": [-525, -328, -150, -56], "900 K": [-583, -386, -200, -79]}, "second": {"300 K": [-432, -240, -85, -30], "600 K": [-526, -330, -151, -55], "900 K": [-584, -387, -201, -76]}, "third": {"300 K": [-427, -234, -78, -6], "600 K": [-513, -317, -136, -15], "900 K": [-561, -364, -174, -28]}}, "conductivity_over_relaxation_time_1e18_per_ohm_m_s": {"300 K": [0.047, 0.46, 4.5, 34], "600 K": [0.045, 0.45, 4.3, 34], "900 K": [0.043, 0.43, 4.1, 33]}, "conductivity_over_relaxation_time_by_axis_1e18_per_ohm_m_s": {"best conducting": {"300 K": [0.057, 0.57, 5.5, 46], "600 K": [0.055, 0.55, 5.4, 46], "900 K": [0.054, 0.53, 5.2, 46]}, "second": {"300 K": [0.054, 0.54, 5.2, 45], "600 K": [0.052, 0.52, 5.1, 45], "900 K": [0.051, 0.51, 5.0, 44]}, "third": {"300 K": [0.029, 0.29, 2.6, 12], "600 K": [0.027, 0.27, 2.5, 12], "900 K": [0.024, 0.24, 2.2, 11]}}, "fermi_level_above_the_conduction_band_bottom_eV": {"300 K": [-0.06, 0.0, 0.12, 0.48], "600 K": [-0.18, -0.06, 0.1, 0.47], "900 K": [-0.33, -0.15, 0.06, 0.46]}, "conductivity_mass_in_electron_masses": {"300 K": [0.6, 0.61, 0.63, 0.82], "600 K": [0.63, 0.63, 0.65, 0.83], "900 K": [0.66, 0.66, 0.68, 0.84]}, "seebeck_mass_in_electron_masses": {"300 K": [0.61, 0.62, 0.63, 0.89], "600 K": [0.63, 0.63, 0.64, 0.85], "900 K": [0.65, 0.65, 0.67, 0.83]}, "highest_power_factor_over_relaxation_time_1e10_W_per_m_K2_s": {"300 K": 3.4, "600 K": 9.5, "900 K": 18}, "doping_at_that_power_factor_per_cm3": {"300 K": 4e+19, "600 K": 1e+20, "900 K": 4e+20}, "seebeck_coefficient_at_that_power_factor_microvolt_per_K": {"300 K": -134, "600 K": -130, "900 K": -113}, "gap_of_these_bands_eV": 2.25}, "structure": {"cell": {"a": 6.874, "b": 9.084, "c": 5.8, "beta": 104.42}, "sites": [["Sn", "4e", 0.1307, 0.0793, 0.2857], ["Ge", "4e", 0.2852, 0.7367, 0.5172], ["O", "4e", 0.1024, 0.6236, 0.9642], ["O", "4e", 0.1573, 0.5687, 0.4745], ["O", "4e", 0.435, 0.7427, 0.8121]], "relaxed_in": "r²SCAN+rVV10", "starting_structure": "a calculated one from the Alexandria database"}, "ground_state": {"method": "r²SCAN+rVV10", "program": "dft", "energy_above_hull_meV_per_atom": 128, "magnetic_order": "none"}, "notes_on_the_results": {"notes": ["The bands have a gap of 2.25 eV, against a gap of 2.26 eV without spin–orbit coupling.", "Within 0.3 eV of their bottom, the conduction bands have minima at the zone-boundary point k = (0.5, 0, 0) (one valley). Here k is in the reciprocal axes of the conventional cell. Valleys with a barrier of under 15 meV between them count as one. Where two bands cross, the interpolation can make the crossing look like a valley.", "The sums count the calculated bands' states within 1.2 eV of the band edges, with BoltzTraP2's limit on the Fermi function's argument (fd._FD_XMAX) set to 60. For the second set, our script finds the mean squared velocity at each energy in bins of 0.005 meV, on up to eight randomly shifted k-meshes.", "BoltzTraP2 interpolated the bands from 452 k-points that symmetry leaves distinct, and misses further points near the edges by about 1 meV. The crystal's lattice planes lie up to 9.1 Å apart, so each k-point near a band edge was put on a line of 12 across the zone, at right angles to those planes. As a check, the sums were repeated with lines of half as many, and with a Fourier series that is smoother from one line to the next, each time with other random shifts. That changes the given tables of Seebeck coefficients and conductivities by 5% or less, with a coefficient's size taken as at least 86 μV/K and at most 500.", "The remaining notes are on the crystal's structure and ground state.", "Another structure of this formula, one from OQMD in space group R-3, lies 106 meV per atom below the crystal."]}, "run_times": {"this_property": ["r²SCAN single point (20 atoms, 36 k-points): 16 s on 4 vCPUs (AMD EPYC).", "r²SCAN single point (20 atoms, 120 k-points): 8 s on 16 vCPUs (AMD EPYC).", "r²SCAN single point with band energies (20 atoms, 36 k-points, bands at 77 k-points): 13 s on 16 vCPUs (AMD EPYC).", "r²SCAN single point with band energies (20 atoms, 36 k-points, bands at 10 k-points): 17 s on 4 vCPUs (AMD EPYC).", "r²SCAN+SOC single point with band energies, 3 runs (20 atoms, 36 k-points): from 20 s (bands at 42 k-points) to 49 s (bands at 135 k-points) on 16 vCPUs (AMD EPYC), summing to 93 s.", "r²SCAN+SOC single point with band energies, 2 runs (20 atoms, 36 k-points): 2.5 min (bands at 136 k-points) and 3.8 min (bands at 137 k-points) on 16 vCPUs (Intel Xeon).", "BoltzTraP2, band interpolation and Boltzmann transport, 3 runs (20 atoms, 6 bands): from 7 s (291 irreducible k-points) to 9 s (452 irreducible k-points) on 4 vCPUs (AMD EPYC), summing to 25 s.", "BoltzTraP2, band interpolation and search for valleys (20 atoms, 6 bands, 185 irreducible k-points): 2 s on 4 vCPUs (Intel Xeon).", "Together these used 2.2 vCPU-hours."]}}